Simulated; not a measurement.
{"formula": "OsBr6F2", "space_group": "P2_1/c", "property": "relaxed structure and formation energy", "method": {"name": "r²SCAN+rVV10", "program": "dft", "known_error": "On layered crystals in our tests, it missed measured formation enthalpies by 0.08 eV per atom and volumes by 1.9% on average. Its competing phases and elements may have used any of our builds. Put on one zero, their energies agreed within 0.13 meV per atom in nine of ten, but about one magnetic run in fifty ended in another state."}, "notes": ["DFT took every step of the relaxation. No distortion of lower symmetry was looked for, except any that an order of spins or orbitals brings, so the crystal may be unstable against one.", "The values with spin–orbit coupling rest on a further run, with no atom moved and the spins started along c. All the others leave it out.", "The hull is built from a list of measured and predicted phases of these elements, in the same method. Most of those were relaxed by a learned potential and then loosely by DFT, which in a few left the potential's cell as it was.", "In our tests the cohesive energies of 22 transition metals missed by 0.4 eV per atom on average, and a compound carries its elements' errors in proportion.", "A label such as Br1 counts that element's sites, in the structure's order.", "The formation energy is relative to hcp Os, solid Br₂ and F₂ molecules.", "Our list of phases has no other structure of this formula, so none was compared.", "Its gap is called direct or indirect in the zone of the magnetic cell, which is twice as large as the crystal's primitive cell and folds its bands.", "Without a U, the gap in r²SCAN+rVV10 of a compound with moments on an open d shell can be several times too narrow.", "With spin–orbit coupling a gap in r²SCAN+rVV10 is usually too narrow, so it needn't be nearer the real one than the gap without.", "The magnetic orders were compared without spin–orbit coupling, which is strong on Os, and can change which is lowest.", "r²SCAN+rVV10 can choose the wrong magnetic order, or give one to a crystal that really has none."], "caution": "Some of these results are doubtful; see the notes after them.", "values": {"formation_energy_eV_per_atom": -0.555, "energy_above_hull_meV_per_atom": 48, "cohesive_energy_eV_per_atom": 2.7, "band_gap_eV": 0.82, "gap_is_direct": false, "least_direct_gap_eV": 0.88, "density_g_per_cm3": 4.91, "volume_Å3_per_atom": 26.6, "magnetic_order": "antiferromagnetic", "kind_of_order_is_decided_in_this_method": true, "net_moment_μB_per_formula_unit": 0.0, "formation_energy_with_spin_orbit_eV_per_atom": -0.554, "band_gap_with_spin_orbit_eV": 0.64, "dimensions_of_bonding": 2, "is_polar": false, "nearest_neighbours_Å": {"Os–F": 1.89, "Os–Br": 2.48, "Br–Br": 2.51}, "neighbours": {"Os": "2 F at 1.89 Å (180° apart) and 4 Br (2 at 2.48 and 2 at 2.50 Å) [OsF₂Br₄ octahedron, angles 85 to 95°]", "Br1": "1 Os at 2.48 Å and 1 Br at 2.51 Å (Os–Br–Br 114°)", "Br2": "1 Os at 2.50 Å and 1 Br at 2.61 Å (Os–Br–Br 121°)", "Br3": "2 Br at 2.51 and 2.61 Å (176° apart)", "F": "1 Os at 1.89 Å"}, "lowest_mixture_of_other_formulas": [{"formula": "OsBr5", "space_group": "P-1", "share_of_atoms": 0.4, "formation_energy_eV_per_atom": -0.213, "structure_is_from": "OQMD"}, {"formula": "Br2", "share_of_atoms": 0.333}, {"formula": "OsF5", "space_group": "P2_1/c", "share_of_atoms": 0.267, "formation_energy_eV_per_atom": -1.945, "structure_is_from": "the Materials Project"}], "energy_above_that_mixture_meV_per_atom": 48}, "structure": {"cell": {"a": 7.866, "b": 7.144, "c": 8.937, "beta": 107.59}, "sites": [["Os", "2a", 0, 0, 0], ["Br", "4e", 0.159, 0.1953, 0.5353], ["Br", "4e", 0.2671, 0.6925, 0.5029], ["Br", "4e", 0.4469, 0.1897, 0.7544], ["F", "4e", 0.0454, 0.5275, 0.7186]], "relaxed_in": "r²SCAN+rVV10", "before_relaxation": {"source": "a calculated one from the Alexandria database", "space_group": "P2_1/c", "cell": {"a": 7.797, "b": 7.571, "c": 10.225, "beta": 109.9}, "sites": [["Os", "2a", 0, 0, 0], ["Br", "4e", 0.1679, 0.2121, 0.5361], ["Br", "4e", 0.2737, 0.6859, 0.514], ["Br", "4e", 0.4533, 0.1969, 0.753], ["F", "4e", 0.0459, 0.5236, 0.6956]]}}, "notes_on_the_results": {"notes": ["The strongest bonds, judged by their lengths, form layers, and the shortest contact between those is Br–F at 3.13 Å.", "Started from a learned potential's guess instead, DFT relaxes the crystal into another form, which isn't clearly lower.", "Its band edges weren't searched for again with spin–orbit coupling, so its gap with that may be too wide."]}, "run_times": {"relaxation_and_ground_state": ["The learned potential PET-MAD, first guess at the structure, which DFT may not use (18 atoms): 20 s on 4 vCPUs (AMD EPYC).", "r²SCAN+rVV10 single point, 29 runs (spin-polarised): from 7 s (18 atoms, 24 k-points, light settings) to 36 s (18 atoms, 128 k-points) on 16 vCPUs, summing to 8.0 min.", "r²SCAN+rVV10 single point, 2 runs (18 atoms, 24 k-points, light settings): 30 to 31 s each on 4 vCPUs (Intel Xeon).", "r²SCAN+rVV10 relaxation, 9 runs (spin-polarised): from 14 s (18 atoms, 24 k-points, 2 steps) to 2.6 min (18 atoms, 40 k-points, 13 steps) on 16 vCPUs (Intel Xeon), summing to 8.4 min.", "r²SCAN+rVV10 single point with band energies, 4 runs (36 atoms, spin-polarised): from 48 s (12 k-points, bands at 14 k-points) to 3.4 min (48 k-points, bands at 76 k-points) on 16 vCPUs (Intel Xeon), summing to 7.3 min.", "r²SCAN+rVV10+SOC single point with band energies (36 atoms, 12 k-points, bands at 14 k-points): 96 s on 16 vCPUs (Intel Xeon).", "Together these used 6.8 vCPU-hours."]}}